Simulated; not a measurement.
{"formula": "TbGa3", "space_group": "Pm-3m", "property": "optical response and colour of a metal", "method": {"name": "r²SCAN", "program": "our DFT code", "known_error": "In our tests on 21 metals, its reflectance near 633 nm missed the measured one by 4 percentage points in the median, but by 19 to 28 in copper, TiN and AuAl₂, and in an earlier test by 38 in VN."}, "notes": ["The spectrum is that of independent particles, without local fields or spin–orbit coupling. The free electrons' damping isn't calculated, but taken as 0.1 eV. The transitions between bands are smeared by 0.1 eV, and their lifetimes, which would smooth peaks and dips, are left out.", "A reflectance is a flat surface's at normal incidence, and the colour is that of its mirror reflection in daylight. They and ε are means over polarisations. The film is free-standing and has that mean ε, and the sunlight is AM1.5G. The sphere is far smaller than the wavelength, and a value for a range is a mean over photon energy.", "The 4f electrons of Tb are held in the core, so every transition from or to them is missing.", "The lowest plasmon is taken as the first energy at which ε₁ rises through zero with an ε₂ under 2, or under 5 if that zero is sharp. The strongest peak of energy loss can lie far higher. Over 8 eV ε₁ often grazes zero, so the plasmon can be many eV wide, and another zero could have counted. Its energy hasn't been tested against measurement.", "The remaining notes are on the crystal's structure and ground state.", "A real form can lie above another if it is made at high pressure or temperature. DFT can also misrank two forms, as r²SCAN puts rutile above anatase, and hcp Co above bcc.", "Tb is calculated as trivalent, with its 4f electrons held in the core, so their moment and levels are left out. Its PAW file is pslibrary's, regenerated with an added f projector that was set by agreement with VASP."], "caution": "The crystal's structure or ground state is in some doubt; see the notes after the results.", "values": {"unscreened_plasma_energy_of_free_electrons_eV": 7.1, "lowest_plasmon_eV": 14.32, "interband_onset_eV": null, "reflectance_percent": {"450 nm": 72, "550 nm": 71, "633 nm": 69, "650 nm": 69}, "permittivity_at_633_nm": {"ε1": -12, "ε2": 35}, "interband_ε2": {"0.5 eV": 55, "0.75 eV": 22, "1 eV": 16, "1.25 eV": 28, "1.5 eV": 43, "2 eV": 34, "3 eV": 14, "5 eV": 5.7}, "plasmonic_quality_−ε1/ε2_at_633_nm": 0.36, "colour_CIELAB": {"L*": 87, "a*": -2, "b*": -1, "C*": 2}, "sunlight_absorbed_by_an_opaque_piece_percent": 29, "daylight_through_a_10_nm_film_percent": 12, "absorption_of_a_small_sphere_in_water_um2_per_um3": {"400 to 700 nm": 9.6, "700 to 1350 nm": 3.8}, "mean_interband_ε2_from_800_to_2500_nm": 29}, "structure": {"cell": {"a": 4.246}, "sites": [["Tb", "1a", 0, 0, 0], ["Ga", "3c", 0, 0.5, 0.5]], "relaxed_in": "r²SCAN", "starting_structure": "a calculated one from the Materials Project"}, "ground_state": {"method": "r²SCAN", "program": "our DFT code", "energy_above_hull_meV_per_atom": 44, "magnetic_order_without_4f_moments": "none"}, "notes_on_the_results": {"notes": ["The mean ε₁ first rises through zero at 1.20 eV, but with an ε₂ of 28 that is too damped to count as a plasmon. The lowest zero that is sharp, or has little loss, is the plasmon at 14.32 eV.", "Up to 8 eV, the mean ε₂ of the transitions between bands has local peaks of 44 at 1.6 eV and 7.3 at 6.0 eV. It is already over 1 at 0.3 eV, the lowest energy that is looked at, so no onset is given. A clear window, in which it stays under 1 just above the plasmon, is looked for only where the plasmon lies under 5 eV.", "Between 0.5 and 5 eV, a small sphere of it in water absorbs with its most prominent peak at 1.12 eV, where its cross-section for each volume is 5.1 μm² per μm³ and ε is −7.3 + 23i. By 5 eV that cross-section has risen further, to 92. The sphere's plasmon needs ε₁ near −3.5 and a small ε₂.", "The remaining notes are on the crystal's structure and ground state.", "The crystal lies 44 meV per atom above another structure of this formula, one from the Materials Project in space group P6_3/mmc."]}, "run_times": {"this_property": ["Our DFT code, r²SCAN single point with independent-particle optics (4 atoms, 686 k-points, 28 empty bands, k·p interpolation between the k-points): 99 s on 4 vCPUs (AMD EPYC)."]}}